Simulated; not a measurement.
{"formula": "Sr4AgN", "space_group": "P2_1/c", "property": "orbital make-up of the electronic states", "method": {"name": "r²SCAN, with Löwdin's projections of the states", "program": "our DFT code", "known_error": "In our tests on 61 crystals, our DFT code and VASP agreed within 0.05 eV on a centre and 1 point on a share nine times in ten, but another choice of orbitals often changes a share by 10 to 60% of itself, and typically moves a centre by 0.1 eV, or by 0.3 for an early metal's d and 0.7 for a metal's p."}, "notes": ["Our DFT code projects the states on free atoms' orbitals, made orthogonal by Löwdin's method, and our own script averages over energy, so counts and shares are approximate.", "A shell's centre is the mean energy of the middle 80% of its filled states, over all its element's atoms, and its marks are the means around their 10% and 90% points. Its count includes its share of the bonds, so a formally empty shell has one too.", "What a shell has below the lowest energy that is counted, as in the 2s bands of N, O and F, is left out, so its count can be short.", "Energies are from the Fermi level, and states are counted down to −12 eV. A shell may have gaps between its marks, so its centre is a mean and needn't be a level. Weight in a distant band can pull a mark far out, and the centre too.", "Densities of states are of both spins, and are converged to about 5%, except beside narrow peaks and in dips. Those at the Fermi level are averaged over about 0.1 eV, so beside a steep edge they take in its tail.", "The rest of the states lies in shells that aren't named, such as most elements' outer s, or in no orbital, as between the atoms. Most metals' empty p shells aren't projected on, so their neighbours' counts and shares take in part of that weight.", "The empty d shell of Sr is projected on for the shares, and not for the counts.", "The d shell of Sr is wide enough to take in part of the neighbours' states, so its weight at the Fermi level can be too high."], "caution": "The crystal's structure or ground state is in some doubt; see the notes after the results.", "structure": {"cell": {"a": 7.401, "b": 11.865, "c": 10.635, "beta": 111.46}, "sites": [["Sr", "4e", 0.093, 0.2263, 0.1463], ["Sr", "4e", 0.2421, 0.069, 0.4531], ["Sr", "4e", 0.2466, 0.0756, 0.9164], ["Sr", "4e", 0.2779, 0.7527, 0.1974], ["Ag", "4e", 0.4581, 0.4875, 0.7391], ["N", "4e", 0.0755, 0.2474, 0.3913]], "relaxed_in": "r²SCAN", "starting_structure": "a calculated one from the Alexandria database"}, "values": {"filled_shells": {"Ag 4d": {"electrons_per_atom": 9.9, "centre_eV": -4.86, "lower_mark_eV": -4.9, "upper_mark_eV": -4.8}, "N 2p": {"electrons_per_atom": 4.9, "centre_eV": -1.93, "lower_mark_eV": -2.5, "upper_mark_eV": -1.1}}, "states_at_the_fermi_level_per_eV_per_atom": 0.51, "mean_states_per_eV_per_atom_in_ranges_from_the_fermi_level": {"−1.5 to 0 eV": 0.45, "−0.3 to 0 eV": 0.64, "0 to 0.3 eV": 0.48, "0 to 1.5 eV": 0.69}, "shares_at_the_fermi_level_percent": {"Sr 4d": 62, "N 2p": 5, "the rest": 32}, "states_at_the_fermi_level_per_eV_per_atom_of_its_element": {"Sr 4d": 0.47, "Ag 4d": 0.012, "N 2p": 0.16}}, "ground_state": {"method": "r²SCAN", "program": "our DFT code", "energy_above_hull_meV_per_atom": 106, "magnetic_order": "none"}, "notes_on_the_results": {"notes": ["Within 1.5 eV of the Fermi level the density of states, per eV and atom and averaged over about 0.1 eV, is highest (1.02) at +1.15 eV. Within 1.5 eV of the Fermi level it is lowest (0.19) at −1.35 eV.", "The remaining notes are on the crystal's structure and ground state.", "The crystal's relaxation moved far from the starting structure."]}, "run_times": {"this_property": ["Our DFT code, r²SCAN single point with density of states, 2 runs (24 atoms, 60 k-points, 420-point k-mesh for the density of states): 4.9 to 8.0 min each on 16 vCPUs (Intel Xeon).", "Of these, the runs added for the analysis of the shells (methods run: r²SCAN) used 2.1 vCPU-hours.", "Of these, the runs added for the analysis of the Fermi level (methods run: r²SCAN) used 78 vCPU-minutes.", "A calculation may also rest on runs that weren't added for it."]}}